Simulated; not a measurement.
{"formula": "C36H34CoN2O6", "space_group": "P-1", "property": "electric field gradients and quadrupole couplings", "method": {"name": "r²SCAN+rVV10", "program": "dft", "known_error": "In our tests on 74 crystals, none a known magnet or with a U, 83 quadrupole couplings lay typically 10% from the measured ones, but small ones can be far off, and in four salts with nearly degenerate d orbitals Fe's Mössbauer splittings were mostly 1.6 to 3 times too large."}, "notes": ["The gradients are for atoms at rest. Vzz is the tensor's principal value of largest size. A coupling is the size of eQVzz/h, for the isotope's tabulated quadrupole moment Q (Stone, IAEA, INDC(NDS)-0833, 2021). A site's number counts its element's sites in the structure's order.", "The gradients are those of the magnetic state, whose order, uneven filling of the orbitals or slight distortion can give a site a gradient or an asymmetry that the structure's symmetry forbids. Where it makes a site's atoms differ, the largest is given. An NQR line leaves out the hyperfine field of that order, which would split it.", "Our tests had no ²H, and no ¹⁴N in a molecule. Where water or a CH₃, NH₃ or NH₄ group turns, a measured coupling is an average, and can be far smaller.", "The remaining notes are on the crystal's structure and ground state.", "Without a U, the gap in r²SCAN+rVV10 of a compound with moments on an open d shell can be several times too narrow.", "r²SCAN+rVV10 can choose the wrong magnetic order, or give one to a crystal that really has none."], "caution": "Some of these results are doubtful; see the notes after them.", "structure": {"cell": {"a": 6.096, "b": 7.255, "c": 17.201, "alpha": 97.83, "beta": 96.34, "gamma": 95.22}, "sites": [["N", "2i", 0.3936, 0.399, 0.913], ["H", "2i", 0.0253, 0.9052, 0.2561], ["H", "2i", 0.0216, 0.7029, 0.5193], ["H", "2i", 0.0323, 0.3482, 0.2359], ["H", "2i", 0.1492, 0.5662, 0.9471], ["H", "2i", 0.1988, 0.5611, 0.8472], ["H", "2i", 0.1849, 0.7248, 0.6778], ["H", "2i", 0.2276, 0.5406, 0.3586], ["H", "2i", 0.2816, 0.3159, 0.7195], ["H", "2i", 0.2795, 0.4837, 0.0865], ["H", "2i", 0.3322, 0.0269, 0.3629], ["H", "2i", 0.3247, 0.9252, 0.4955], ["H", "2i", 0.3225, 0.7321, 0.1067], ["H", "2i", 0.3258, 0.3331, 0.4639], ["H", "2i", 0.3939, 0.6894, 0.9231], ["H", "2i", 0.4026, 0.1333, 0.9393], ["H", "2i", 0.3782, 0.9107, 0.8019], ["H", "2i", 0.4119, 0.5946, 0.1803], ["Co", "1a", 0, 0, 0], ["C", "2i", 0.0247, 0.8612, 0.3139], ["C", "2i", 0.0195, 0.7487, 0.4619], ["C", "2i", 0.1479, 0.2641, 0.6724], ["C", "2i", 0.1551, 0.3221, 0.5979], ["C", "2i", 0.1962, 0.9306, 0.3741], ["C", "2i", 0.1962, 0.1147, 0.1319], ["C", "2i", 0.1922, 0.8734, 0.448], ["C", "2i", 0.2027, 0.3316, 0.2562], ["C", "2i", 0.2768, 0.5634, 0.9077], ["C", "2i", 0.3132, 0.207, 0.2096], ["C", "2i", 0.302, 0.2511, 0.9397], ["C", "2i", 0.3119, 0.4388, 0.3244], ["C", "2i", 0.3436, 0.4487, 0.5833], ["C", "2i", 0.3567, 0.7083, 0.6969], ["C", "2i", 0.3927, 0.6036, 0.117], ["C", "2i", 0.4118, 0.44, 0.5103], ["C", "2i", 0.4644, 0.5769, 0.652], ["C", "2i", 0.4659, 0.815, 0.7658], ["O", "2i", 0.0093, 0.8719, 0.8843], ["O", "2i", 0.1159, 0.2449, 0.9641], ["O", "2i", 0.3013, 0.031, 0.0805]], "relaxed_in": "r²SCAN+rVV10", "starting_structure": "a measured one from the Crystallography Open Database"}, "values": {"sites": {"N": {"Vzz_1e21_V_per_m2": -6.99, "asymmetry": 0.1, "isotope": "14N", "quadrupole_coupling_size_MHz": 3.46, "highest_NQR_line_MHz": 2.68}, "H1": {"Vzz_1e21_V_per_m2": 2.86, "asymmetry": 0.06, "isotope": "2H", "quadrupole_coupling_size_MHz": 0.198, "highest_NQR_line_MHz": 0.151}, "H2": {"Vzz_1e21_V_per_m2": 2.89, "asymmetry": 0.07, "isotope": "2H", "quadrupole_coupling_size_MHz": 0.2, "highest_NQR_line_MHz": 0.153}, "H3": {"Vzz_1e21_V_per_m2": 2.91, "asymmetry": 0.03, "isotope": "2H", "quadrupole_coupling_size_MHz": 0.201, "highest_NQR_line_MHz": 0.152}, "H4": {"Vzz_1e21_V_per_m2": 2.75, "asymmetry": 0.06, "isotope": "2H", "quadrupole_coupling_size_MHz": 0.19, "highest_NQR_line_MHz": 0.145}, "H5": {"Vzz_1e21_V_per_m2": 2.8, "asymmetry": 0.06, "isotope": "2H", "quadrupole_coupling_size_MHz": 0.193, "highest_NQR_line_MHz": 0.148}, "H6": {"Vzz_1e21_V_per_m2": 2.86, "asymmetry": 0.06, "isotope": "2H", "quadrupole_coupling_size_MHz": 0.198, "highest_NQR_line_MHz": 0.151}, "H7": {"Vzz_1e21_V_per_m2": 2.84, "asymmetry": 0.06, "isotope": "2H", "quadrupole_coupling_size_MHz": 0.196, "highest_NQR_line_MHz": 0.15}, "H8": {"Vzz_1e21_V_per_m2": 2.9, "asymmetry": 0.07, "isotope": "2H", "quadrupole_coupling_size_MHz": 0.2, "highest_NQR_line_MHz": 0.154}, "H9": {"Vzz_1e21_V_per_m2": 2.69, "asymmetry": 0.08, "isotope": "2H", "quadrupole_coupling_size_MHz": 0.186, "highest_NQR_line_MHz": 0.143}, "H10": {"Vzz_1e21_V_per_m2": 2.86, "asymmetry": 0.06, "isotope": "2H", "quadrupole_coupling_size_MHz": 0.198, "highest_NQR_line_MHz": 0.151}, "H11": {"Vzz_1e21_V_per_m2": 2.9, "asymmetry": 0.07, "isotope": "2H", "quadrupole_coupling_size_MHz": 0.201, "highest_NQR_line_MHz": 0.154}, "H12": {"Vzz_1e21_V_per_m2": 2.66, "asymmetry": 0.09, "isotope": "2H", "quadrupole_coupling_size_MHz": 0.184, "highest_NQR_line_MHz": 0.142}, "H13": {"Vzz_1e21_V_per_m2": 2.83, "asymmetry": 0.07, "isotope": "2H", "quadrupole_coupling_size_MHz": 0.195, "highest_NQR_line_MHz": 0.15}, "H14": {"Vzz_1e21_V_per_m2": 2.7, "asymmetry": 0.07, "isotope": "2H", "quadrupole_coupling_size_MHz": 0.187, "highest_NQR_line_MHz": 0.143}, "H15": {"Vzz_1e21_V_per_m2": 2.46, "asymmetry": 0.08, "isotope": "2H", "quadrupole_coupling_size_MHz": 0.17, "highest_NQR_line_MHz": 0.131}, "H16": {"Vzz_1e21_V_per_m2": 2.84, "asymmetry": 0.05, "isotope": "2H", "quadrupole_coupling_size_MHz": 0.196, "highest_NQR_line_MHz": 0.149}, "H17": {"Vzz_1e21_V_per_m2": 2.72, "asymmetry": 0.08, "isotope": "2H", "quadrupole_coupling_size_MHz": 0.188, "highest_NQR_line_MHz": 0.145}, "Co": {"Vzz_1e21_V_per_m2": 10.3, "asymmetry": 0.96, "Vzz_axis": "at 63° to its shortest bond (to O)", "isotope": "59Co", "quadrupole_coupling_size_MHz": 104, "highest_NQR_line_MHz": 20.1}, "C1": {"Vzz_1e21_V_per_m2": 3.03, "asymmetry": 0.13}, "C2": {"Vzz_1e21_V_per_m2": 2.76, "asymmetry": 0.18}, "C3": {"Vzz_1e21_V_per_m2": 2.78, "asymmetry": 0.21}, "C4": {"Vzz_1e21_V_per_m2": 2.66, "asymmetry": 0.38}, "C5": {"Vzz_1e21_V_per_m2": 2.98, "asymmetry": 0.11}, "C6": {"Vzz_1e21_V_per_m2": 3.51, "asymmetry": 0.37}, "C7": {"Vzz_1e21_V_per_m2": 2.97, "asymmetry": 0.17}, "C8": {"Vzz_1e21_V_per_m2": 3.36, "asymmetry": 0.08}, "C9": {"Vzz_1e21_V_per_m2": 3.34, "asymmetry": 0.23}, "C10": {"Vzz_1e21_V_per_m2": 2.37, "asymmetry": 0.47}, "C11": {"Vzz_1e21_V_per_m2": 3.48, "asymmetry": 0.68}, "C12": {"Vzz_1e21_V_per_m2": 3.03, "asymmetry": 0.14}, "C13": {"Vzz_1e21_V_per_m2": 2.18, "asymmetry": 0.64}, "C14": {"Vzz_1e21_V_per_m2": 2.78, "asymmetry": 0.12}, "C15": {"Vzz_1e21_V_per_m2": 3.41, "asymmetry": 0.22}, "C16": {"Vzz_1e21_V_per_m2": 2.64, "asymmetry": 0.24}, "C17": {"Vzz_1e21_V_per_m2": 2.91, "asymmetry": 0.31}, "C18": {"Vzz_1e21_V_per_m2": 3.33, "asymmetry": 0.04}, "O1": {"Vzz_1e21_V_per_m2": -10.2, "asymmetry": 0.75, "isotope": "17O", "quadrupole_coupling_size_MHz": 6.33, "highest_NQR_line_MHz": 1.74}, "O2": {"Vzz_1e21_V_per_m2": -11.3, "asymmetry": 0.83, "isotope": "17O", "quadrupole_coupling_size_MHz": 7.02, "highest_NQR_line_MHz": 1.91}, "O3": {"Vzz_1e21_V_per_m2": -10.2, "asymmetry": 0.78, "isotope": "17O", "quadrupole_coupling_size_MHz": 6.31, "highest_NQR_line_MHz": 1.73}}}, "ground_state": {"method": "r²SCAN+rVV10", "program": "dft", "energy_above_hull_meV_per_atom": 167, "magnetic_order": "ferromagnetic", "kind_of_order_is_decided_in_this_method": false}, "notes_on_the_results": {"notes": ["By Löwdin's projections, Co's d orbitals hold 7.27 electrons, and dxy + dx²−y² − (dxz + dyz)/2 − dz² is +0.20, with z along the axis of Vzz. These counts move charge from anions to cations, so they compare only between sites with like neighbours, and to about 0.03 electron. A positive imbalance makes Vzz more positive, but uneven p orbitals, which aren't counted, often outweigh it.", "Where the asymmetry is near 1, Vzz's sign and axis say little.", "The remaining notes are on the crystal's structure and ground state.", "The magnetic order is undecided, since the lowest states are too close to rank with confidence."]}, "run_times": {"this_property": ["r²SCAN+rVV10 single point with electric field gradients (79 atoms, 60 k-points, spin-polarised): 2.5 min on 16 vCPUs (AMD EPYC).", "r²SCAN+rVV10 single point (79 atoms, 60 k-points, spin-polarised): 3.0 min on 16 vCPUs (AMD EPYC).", "Together these used 89 vCPU-minutes."]}}